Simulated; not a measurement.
{"formula": "Ca2Bi10O17", "space_group": "P1", "property": "spin–orbit splittings at the band edges", "method": {"name": "r²SCAN with spin–orbit coupling", "program": "dft", "known_error": "In our tests on 11 semiconductors with no atom heavier than tellurium, r²SCAN's split-off energies were typically 5% under the measured ones (in Carrier and Wei, arXiv:cond-mat/0403409), while its gaps are usually too narrow, and its spin splittings have had only one test against measurement (Sakano et al., arXiv:1205.3005)."}, "notes": ["The bands, and so the gap, were made self-consistent with spin–orbit coupling, with no atom moved.", "Coordinates of k are in the reciprocal axes of the conventional cell.", "The remaining notes are on the crystal's structure and ground state.", "Without spin–orbit coupling, a wide gap in r²SCAN+rVV10 of an oxide of Bi is typically within about 10% of the measured edge of absorption.", "With spin–orbit coupling a gap in r²SCAN+rVV10 is usually too narrow, so it needn't be nearer the real one than the gap without."], "caution": "The crystal's structure or ground state is in some doubt; see the notes after the results.", "values": {"r²SCAN_gap_without_the_coupling_eV": 2.85, "r²SCAN_gap_with_the_coupling_eV": 2.63, "valence_top_at": "near k = (0.37, −0.42, 0.08)", "conduction_bottom_at": "near k = (0.37, 0.02, 0.35)", "valence_spin_splitting_meV": 11, "valence_spin_splitting_coefficient_α_eV_Å": 0.13, "conduction_spin_splitting_meV": 120, "conduction_spin_splitting_coefficient_α_eV_Å": 0.56}, "structure": {"cell": {"a": 7.365, "b": 7.161, "c": 9.818, "alpha": 94.36, "beta": 103.15, "gamma": 104.34}, "sites": [["Ca", "1a", 0, 0, 0], ["Ca", "1a", 0.6227, 0.5106, 0.9799], ["Bi", "1a", 0.2355, 0.1349, 0.6963], ["Bi", "1a", 0.2123, 0.6278, 0.6357], ["Bi", "1a", 0.3117, 0.895, 0.3042], ["Bi", "1a", 0.4164, 0.4034, 0.3036], ["Bi", "1a", 0.5182, 1.0058, 1.0177], ["Bi", "1a", 0.6837, 0.1564, 0.6322], ["Bi", "1a", 0.7681, 0.6712, 0.6896], ["Bi", "1a", 0.8203, 0.8345, 0.3311], ["Bi", "1a", 0.9201, 0.3176, 0.2816], ["Bi", "1a", 1.1359, 0.518, 0.9833], ["O", "1a", 0.0316, 0.8154, 0.6373], ["O", "1a", 0.1451, 0.1606, 0.2268], ["O", "1a", 0.1579, 0.5546, 0.2726], ["O", "1a", 0.2424, 0.8179, 0.0822], ["O", "1a", 0.409, 0.4861, 0.1106], ["O", "1a", 0.2692, 0.1425, 0.9085], ["O", "1a", 0.3324, 0.6226, 0.8504], ["O", "1a", 0.3972, 0.9358, 0.6552], ["O", "1a", 0.5492, 0.3247, 0.7452], ["O", "1a", 0.5547, 0.7815, 0.3839], ["O", "1a", 0.5287, 0.1204, 0.2334], ["O", "1a", 0.7673, 0.5376, 0.3114], ["O", "1a", 0.7396, 0.8422, 0.1142], ["O", "1a", 0.7878, 0.2764, 0.0649], ["O", "1a", 0.8258, 0.0154, 0.7759], ["O", "1a", 0.8816, 0.6788, 0.9007], ["O", "1a", 0.9264, 0.4404, 0.6709]], "relaxed_in": "r²SCAN+rVV10", "starting_structure": "a calculated one from the Alexandria database"}, "ground_state": {"method": "r²SCAN+rVV10", "program": "dft", "energy_above_hull_meV_per_atom": 38, "magnetic_order": "none"}, "notes_on_the_results": {"notes": ["Without the coupling, neither edge is a threefold level that lies clear of the other bands, so no split-off energy is given.", "Spins at the valence edge: the band's two branches lie 11 meV apart. The edge lies 0.123 Å⁻¹ from the zone-boundary point k = (0.5, −0.5, 0), where time reversal makes them meet, and 4.0 meV higher than the band there. Near that point they part by 2αk, with a linear coefficient α of 0.13 eV Å roughly along [1 3 0], 0.06 roughly along [1 −2 −3], and next to nothing at right angles to both. The edge's offset is partly in a direction with less splitting, and parts the levels only as 0.052 Å⁻¹ would at the largest α. The spins mix Rashba's pattern with a radial one. Their component along any one axis makes up at most 81% of their squared length, with each direction of k weighted by its splitting squared. Rashba's pattern makes up 42% of the spins' squared length, with the same weights.", "Spins at the conduction edge: the band's two branches lie 124 meV apart. The edge lies 0.163 Å⁻¹ from the zone-boundary point k = (0.5, 0, −0.5), where time reversal makes them meet, and 47 meV lower than the band there. Near that point they part by 2αk, with a linear coefficient α of 0.56 eV Å roughly along [3 0 1], 0.15 roughly along [0 1 3], and next to nothing at right angles to both. The spins keep mostly to one axis, along [3 1 0]. Their component along it makes up 93% of their squared length, with each direction of k weighted by its splitting squared. Rashba's pattern makes up 14% of the spins' squared length, with the same weights.", "The remaining notes are on the crystal's structure and ground state.", "The crystal's relaxation moved far from the starting structure.", "The ground state's band edges weren't searched for again with spin–orbit coupling, so its gap with that may be too wide."]}, "run_times": {"this_property": ["r²SCAN single point, 2 runs (29 atoms): 17 s (24 k-points) and 22 s (80 k-points) on 16 vCPUs.", "r²SCAN single point with band energies (29 atoms, 24 k-points, bands at 92 k-points): 4 s on one H100 GPU.", "r²SCAN single point with band energies (29 atoms, 24 k-points, bands at 62 k-points): 45 s on 16 vCPUs (Intel Xeon).", "r²SCAN+SOC single point with band energies (29 atoms, 24 k-points, with a search for the band edges over many further k-points): 3.3 min on 16 vCPUs (AMD EPYC).", "Together these used 75 vCPU-minutes and 4 s of an H100."]}}